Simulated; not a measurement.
{"formula": "Sc3Cu", "space_group": "Immm", "property": "electric field gradients and quadrupole couplings", "method": {"name": "r²SCAN", "program": "dft", "known_error": "In our tests on 74 crystals, 83 quadrupole couplings of various elements lay typically 10% from the measured ones, and within 25% four times in five, though small ones can be far off."}, "notes": ["The gradients are for atoms at rest. Vzz is the tensor's principal value of largest size. A coupling is the size of eQVzz/h, for the isotope's tabulated quadrupole moment Q (Stone, IAEA, INDC(NDS)-0833, 2021). A site's number counts its element's sites in the structure's order."], "caution": "Some of these results are doubtful; see the notes after them.", "structure": {"cell": {"a": 3.375, "b": 4.824, "c": 10.222}, "sites": [["Sc", "2a", 0, 0, 0], ["Sc", "4j", 0.5, 0, 0.2923], ["Cu", "2c", 0.5, 0.5, 0]], "relaxed_in": "r²SCAN", "starting_structure": "a calculated one from the Alexandria database"}, "values": {"sites": {"Sc1": {"Vzz_1e21_V_per_m2": 1.62, "asymmetry": 0.35, "isotope": "45Sc", "quadrupole_coupling_size_MHz": 8.63, "highest_NQR_line_MHz": 1.82}, "Sc2": {"Vzz_1e21_V_per_m2": 4.17, "asymmetry": 0.01, "isotope": "45Sc", "quadrupole_coupling_size_MHz": 22.2, "highest_NQR_line_MHz": 4.75}, "Cu": {"Vzz_1e21_V_per_m2": -2.59, "asymmetry": 0.67, "Vzz_axis": "along b", "isotope": "63Cu", "quadrupole_coupling_size_MHz": 13.8, "highest_NQR_line_MHz": 7.39}}}, "ground_state": {"method": "r²SCAN", "program": "dft", "energy_above_hull_meV_per_atom": 72, "magnetic_order": "none"}, "notes_on_the_results": {"notes": ["By Löwdin's projections, Cu's d orbitals hold 9.67 electrons, and dxy + dx²−y² − (dxz + dyz)/2 − dz² is 0.00, with z along the axis of Vzz. These counts move charge from anions to cations, so they compare only between sites with like neighbours, and to about 0.03 electron. A positive imbalance makes Vzz more positive, but uneven p orbitals, which aren't counted, often outweigh it.", "At Sc1 and Sc2, a coarser mesh of k-points may change the gradient by up to a quarter, or by 0.04 × 10²¹ V/m² where it is small.", "The remaining notes are on the crystal's structure and ground state.", "Another structure of this formula, one from Alexandria in space group Pnma, lies 52 meV per atom below the crystal."]}, "run_times": {"this_property": ["r²SCAN single point with electric field gradients, 2 runs (4 atoms): 20 s (4,608 k-points) and 32 s (11,979 k-points) on 16 vCPUs (Intel Xeon).", "r²SCAN single point (4 atoms, 2,560 k-points): 59 s on 4 vCPUs (Intel Xeon).", "Together these used 18 vCPU-minutes."]}}